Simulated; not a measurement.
{"step": "Ta(HI)(NH)* → Ta(NH)* + HI*", "face": "ε-TaN(10-11)", "about": "Part of a network of reactions for the thermal atomic layer deposition of TaN on itself. The slab was cut from the crystal at rev-vdW-DF2's lattice (a = 5.210, c = 2.913 Å), and is 9.2 Å thick, with its lowest 58% of atoms held and N outermost. In rev-vdW-DF2 it had the lowest surface energy of 12 endings with the film's own formula, of 4 low-index faces that aren't polar, each in its smallest cell. In rev-vdW-DF2's tests of this slab with Cl, CO and an adatom, a finer k-mesh than the energies' moved an energy of adsorption by up to 0.02 eV (0.7%), a wider cell (where the site was the same) by 0.006 eV (0.3%), and more held layers by 0.03 eV (1.1%), where the percentages are of those energies' mean size. Vibrations are taken on a rigid slab, so by the reduced mass the stretch of a bond to one of its N, other than H's, can be a quarter or more too low. The film is taken to be this form of the crystal, though it may grow in another, or be amorphous.", "method": "Plane-wave PAW DFT in our DFT code. rev-vdW-DF2 made the structures and vibrations, from starts that learned potentials proposed, and r²SCAN+rVV10, optB88-vdW and RPBE are single points on those structures. optB88-vdW is close kin to rev-vdW-DF2, so their agreement shows little, and RPBE has no dispersion, so it binds large fragments too weakly. A star marks what is adsorbed. Each fragment is alone in its cell on a clean face, where a film that grows is crowded and rough. Energies are electronic, with no zero-point energy unless they say so. The slab is Ta48N48, with its lowest 56 atoms held, in a cell of 1.12 nm² by 27.5 Å, with a dipole correction. Its k-mesh is 2×2 shifted for structures and 3×3 shifted for energies, which are extrapolated from a Gaussian smearing of 0.2 eV. Each energy had a search for lower electronic states. rev-vdW-DF2's also tested for a magnet, and the other methods have spin only where it found one. Wavenumbers are with the slab held still, so by the reduced mass the stretch of a bond to one of its atoms is too low, by up to about half where that atom is much the lighter. Reactants and products are each at their lowest found, and apart, from runs that aren't among those timed here. Atoms count as bonded within 1.22 times the sum of their covalent radii plus 0.1 Å, and hollows of different stacking aren't told apart.", "search": "The learned potential PET-MAD began 18 scans and 40 guesses with the bonds half made, and refined the lowest, which it also tried at 24 other places. Another learned potential climbed from 32 copies of the lowest tops. DFT tried 2 of the lowest paths, and a lower one may exist. Moves between sites and conformers are taken to be faster than the step. One calculator jumped between all these structures, which is the likely cause of any warning on its trajectory's energy.", "known_errors": ["Against 15 barriers of small molecules on Ru, Rh, Ir and NiAl, derived from measurements (three are those of functionals that match molecular beams, one of them RPBE), the mean absolute error was 0.41 eV (46% of the mean size) in rev-vdW-DF2, 0.50 (55%) in r²SCAN+rVV10, 0.35 (39%) in optB88-vdW and 0.16 (18%) in RPBE. On average rev-vdW-DF2 put the 7 from the gas 0.56 eV (77%) too low, the 5 splittings on the surface 0.29 eV (31%) too low and the 3 recombinations 0.28 eV (22%) too high. In rev-vdW-DF2, 29 differences between them of over 0.2 eV (0.87 on average) were 58% off, and 86% had the right sign. So rev-vdW-DF2 missed our pass mark (0.2 eV and 25%, with differences under 50% off and 85% right in sign). RPBE met it. Trends between faces are barely tested. No measured case had a halogen, a precursor or a large ligand, or was on Mo or a silicide.", "In all 26 whole reactions that were checked against tabulated enthalpies (of metal halides, carbonyls and RuO₄), all four methods put the way from the gaseous precursor to the film too far uphill, by a mean 1.6 to 1.9 eV a molecule (47% to 57% of the mean size). Their spread doesn't show this error, and how it's shared among the steps is unknown.", "A random 162 steps were searched again on PET-MAD alone, about three times as hard and from another seed. In rev-vdW-DF2 its top was over 0.1 eV lower (about 14% of a typical barrier) in 24, and that much higher in 11. Only 10 of the lower ones were converged saddles that lead to the products, and those were at most 0.5 eV lower.", "As a test of the program alone, VASP made r²SCAN+rVV10 single points on the same structures for 1099 steps of smaller fragments without spin. Its barriers differed from our DFT code's by a mean 0.004 eV (0.6% of their mean size), and by at most 0.03."], "outcome": "The top is a saddle that was converged on DFT's forces, with a negative curvature along its mode. DFT relaxations from its two sides gave the structures before and after it. Those could stop at 0.05 eV/Å, so either may be a shelf and no true minimum.", "top_above_the_reactants_eV": {"r²SCAN+rVV10": 0.76, "optB88-vdW": 0.74, "RPBE": 0.91}, "reaction_energy_eV": {"rev-vdW-DF2": -0.24, "r²SCAN+rVV10": -0.2, "optB88-vdW": -0.24, "RPBE": 0.04, "range": "0.28 eV, 156% of their mean size (0.04 eV without RPBE)", "signs": "differ, but only by RPBE's"}, "rates": {"about": "By transition-state theory, at kT/h over the highest in free energy of the top and the two sides, with no tunnelling, diffusion or count of equivalent paths. Where two fragments meet, a constant is per site, and is to be multiplied by both coverages. The adsorbate's atoms vibrate harmonically on a rigid slab, with imaginary modes and those under 50 cm⁻¹ raised to that, which understates the entropy of what is loosely bound.", "°C": [200, 300, 400], "forward": {"rev-vdW-DF2_zero_point_change_to_the_top_eV": 0.0, "rev-vdW-DF2_prefactor_over_the_top_at_300_°C_per_s": "9.0e+12", "log10_rate_constant_per_s": {"rev-vdW-DF2": [5.4, 6.8, 7.8], "r²SCAN+rVV10": [4.9, 6.3, 7.4], "optB88-vdW": [5.1, 6.5, 7.5], "RPBE": [3.2, 5.0, 6.2], "range": [2.2, 1.8, 1.6], "range_without_RPBE": [0.5, 0.5, 0.4]}}, "backward": {"rev-vdW-DF2_zero_point_change_to_the_top_eV": 0.0, "rev-vdW-DF2_prefactor_over_the_top_at_300_°C_per_s": "1.1e+13", "log10_rate_constant_per_s": {"rev-vdW-DF2": [3.0, 4.8, 6.1], "r²SCAN+rVV10": [2.8, 4.7, 5.9], "optB88-vdW": [2.6, 4.4, 5.8], "RPBE": [3.7, 5.4, 6.6], "range": [1.1, 1.0, 0.8], "range_without_RPBE": [0.4, 0.4, 0.3]}}}, "in_rev-vdW-DF2": {"apart": {"Ta(HI)(NH)*": "Ta to 1 N and 4 Ta; N to 2 Ta", "Ta(NH)*": "Ta to 1 N and 4 Ta; N to 2 Ta", "HI*": "I to 2 Ta"}, "along_the_path": {"before": {"eV_against_the_top_on_the_structures_mesh": -0.12, "parting_Ta1–I2_Å": 2.98, "bonded": "Ta to 2 N and 4 Ta; N to 1 Ta"}, "top": {"eV_against_the_top_on_the_structures_mesh": 0.0, "parting_Ta1–I2_Å": 3.64, "bonded": "Ta to 2 N and 4 Ta; I to 1 Ta; N to 1 Ta"}, "after": {"eV_against_the_top_on_the_structures_mesh": -0.71, "parting_Ta1–I2_Å": 4.38, "bonded": "Ta to 2 N and 4 Ta; I to 2 Ta; N to 1 Ta"}}, "at_the_top": {"bonds_to_the_slab_Å": {"Ta1–N(s)": [2.01, 2.03], "Ta1–Ta(s)": [2.8, 2.9, 2.94, 3.46], "I2–Ta(s)": [3.38], "N4–Ta(s)": [2.18]}, "own_bonds_Å": {"I2–H3": 1.64, "Ta1–N4": 1.92, "N4–H5": 1.02}, "bader_charge_e": 0.5, "bader_charges_e": {"Ta1": 1.5, "I2": 0.06, "H3": -0.03, "N4": -1.41, "H5": 0.39}, "work_function_eV": {"clean": 4.28, "with_it": 3.7}, "d_band_centre_of_the_bonded_atoms_when_clean_eV": 0.95, "largest_move_of_a_slab_atom_Å": 0.18, "wavenumbers_cm-1": "24i 22 38 88 137 167 178 247 262 312 428 609 721 2084 3468", "structure_Å": "Ta1 0.00 0.00 0.96; I2 0.56 -3.31 2.36; H3 1.97 -2.61 2.81; N4 1.76 0.37 1.63; H5 2.58 0.49 2.22; Ta(s) -1.82 0.34 -1.28; Ta(s) 0.15 2.94 -0.85; Ta(s) 0.20 -2.32 -0.85; N(s) 0.27 0.89 -0.83; Ta(s) 2.41 0.25 -0.44; N(s) -1.39 -1.24 0.15"}}, "run_times": ["a search for a fragment's poses with the learned potential PET-MAD (101 atoms): 738 s on 16 vCPUs (AMD EPYC).", "a search for a step's saddles with the learned potential PET-MAD (101 atoms): 2,465 s on 16 vCPUs (AMD EPYC).", "rev-vdW-DF2 search for a saddle and its ends in our DFT code, with the learned potential PET-MAD choosing the steps, 2 runs (101 atoms): 2,730 to 7,324 s each on 16 vCPUs (Intel Xeon).", "rev-vdW-DF2 relaxation of a slab in our DFT code (96 atoms): 72 s on 16 vCPUs (AMD EPYC).", "rev-vdW-DF2 single point on a slab in our DFT code, with a search for lower electronic states, 3 runs (96 to 101 atoms): 88 to 709 s each on 16 vCPUs (AMD EPYC, Intel Xeon).", "r²SCAN+rVV10 single point on a slab in our DFT code, with a search for lower electronic states, 2 runs (96 to 101 atoms): 280 to 500 s each on 16 vCPUs (AMD EPYC, Intel Xeon).", "optB88-vdW single point on a slab in our DFT code, with a search for lower electronic states, 2 runs (96 to 101 atoms): 127 to 147 s each on 16 vCPUs (Intel Xeon).", "RPBE single point on a slab in our DFT code, with a search for lower electronic states, 2 runs (96 to 101 atoms): 103 to 439 s each on 16 vCPUs (Intel Xeon).", "searches for saddles and their ends with a learned potential, and not DFT (101 atoms): 24 s on one shared H100.", "rev-vdW-DF2 force constants of an adsorbate by finite differences in our DFT code (101 atoms): 1,100 s on 16 vCPUs (AMD EPYC)."]}